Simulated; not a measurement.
{"formula": "CsAg2AsO4", "space_group": "I-42m", "property": "effective masses", "method": {"name": "r²SCAN without spin–orbit coupling or phonons, as the bare bands' conductivity masses, averaged over each edge's carriers at 300 K", "program": "The DFT code and BoltzTraP2 26.3.1"}, "notes": ["A carrier's mass is the harmonic mean over directions.", "The distance to the next band is the least at one k-point, among the states within 0.1 eV of the edge.", "Coordinates of k are in the reciprocal axes of the conventional cell.", "The remaining notes are on the crystal's structure and ground state.", "r²SCAN puts Cu's and Ag's filled d levels too high, so such a compound's gap is typically 0.8 to 1.5 eV too narrow, and can close."], "caution": "Some of these results are doubtful; see the notes after them.", "values": {"electron_mass_mₑ": 0.33, "electron_masses_by_direction_mₑ": {"in the ab plane": 0.32, "along c": 0.35}, "electron_density_of_states_mass_mₑ": 0.32, "effective_density_of_conduction_states_at_300_K_per_cm3": 4.6e+18, "conduction_bottom_at": "Γ", "distance_to_the_next_conduction_band_eV": 4.01, "hole_mass_mₑ": 1.7, "hole_masses_by_direction_mₑ": {"in the ab plane": 1.6, "along c": 2.1}, "hole_density_of_states_mass_mₑ": 1.7, "effective_density_of_valence_states_at_300_K_per_cm3": 5.5e+19, "valence_top_at": "zone-boundary point k = (0, 0, 1)", "distance_to_the_next_valence_band_eV": 0.55}, "structure": {"cell": {"a": 5.926, "c": 7.656}, "sites": [["Cs", "2a", 0, 0, 0], ["Ag", "4d", 0, 0.5, 0.25], ["As", "2b", 0, 0, 0.5], ["O", "8i", 0.1657, 0.1657, 0.3712]], "relaxed_in": "r²SCAN", "starting_structure": "a calculated one from the Open Quantum Materials Database"}, "ground_state": {"method": "r²SCAN", "program": "dft", "energy_above_hull_meV_per_atom": 5, "magnetic_order": "none"}, "notes_on_the_results": {"notes": ["The gap of these bands, 1.27 eV, is well under HSE06's with spin–orbit coupling, 2.41, so their edges may be other states than the real ones, or have other shapes."], "on_the_method": {"known_error": "These bands' gap is far from HSE06's, which our tests don't cover, and a light band's mass can then be off by a factor of two or more."}}, "run_times": {"this_property": ["r²SCAN single point with band energies, 3 runs (8 atoms, 75 k-points): from 11 s (bands at 40 k-points) to 20 s (bands at 97 k-points) on 4 vCPUs (Intel Xeon), summing to 43 s.", "r²SCAN single point with band energies, 3 runs (8 atoms, 75 k-points): from 11 s (bands at 232 k-points) to 19 s (bands at 320 k-points) on 16 vCPUs (Intel Xeon), summing to 41 s.", "BoltzTraP2, band interpolation and Boltzmann transport (8 atoms, 3 bands, 375 irreducible k-points): 26 s on 4 vCPUs (Intel Xeon).", "Together these used 16 vCPU-minutes."]}}